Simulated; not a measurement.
{"formula": "CoO", "space_group": "Fm-3m", "property": "the electronic and static permittivities, Born charges and optical vibrations at Γ", "method": {"name": "the dielectric response, starting from the crystal as relaxed in r²SCAN+rVV10", "program": "our DFT code", "in_general": "Perturbation theory gives the electronic permittivity and, except in most magnets, the Born charges. Where it can't take the ground state's functional, another stands in. Harmonic vibrations give the ions' part. Against measurements, r²SCAN's electronic permittivity was typically 5% off (HSE06's 2%), at worst 31% high or 66% low, and the top frequency 3%. Across 120 crystals, r²SCAN's static permittivity was typically 4% off below 20, and 21% above. Our DFT code gives the electrons' response and force constants. A repeat uses VASP. Our own scripts take slopes where runs give only forces or Berry phases, impose symmetry and sum rules, find the modes, and apply Gonze and Lee's formulas."}, "values": {"electronic_permittivity": null, "static_permittivity": null, "refractive_index": null, "birefringence": null, "lowest_optical_vibration_at_Γ_in_cm⁻¹": null, "highest_vibration_at_Γ_without_the_longitudinal_shift_in_cm⁻¹": null, "highest_vibration_at_Γ_with_the_longitudinal_shift_in_cm⁻¹": null}, "structure": {"cell": {"a": 4.216}, "sites": [["Co", "4a", 0, 0, 0], ["O", "4b", 0.5, 0.5, 0.5]], "relaxed_in": "r²SCAN+rVV10", "starting_structure": "a measured one from the Crystallography Open Database"}, "notes_on_the_results": {"notes": ["Permittivity: no result. This run in r²SCAN+rVV10, on its own k-mesh, didn't regain the gap that the ground state's run has."]}, "run_times": {"this_calculation": ["Our DFT code, r²SCAN+rVV10 finite-difference Γ-point phonons with their ground state, stopped by an error (4 atoms, 784 k-points, spin-polarised): 40 s on 16 vCPUs (Intel Xeon)."]}}